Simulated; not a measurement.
{"formula": "BaMo3Se3", "space_group": "P6_3/m", "property": "relaxed structure and formation energy", "method": {"name": "r²SCAN", "program": "dft", "known_error": "On compounds other than oxides and halides in our tests, it missed measured formation enthalpies by 0.06 eV per atom and volumes by 1.6% on average. Its competing phases and elements may have used any of our builds. Put on one zero, their energies agreed within 0.13 meV per atom in nine of ten, but about one magnetic run in fifty ended in another state."}, "notes": ["A learned potential took the relaxation's first steps, and DFT finished it. No distortion of lower symmetry was looked for, except any that an order of spins or orbitals brings, so the crystal may be unstable against one.", "The hull is built from a list of measured and predicted phases of these elements, in the same method. Most of those were relaxed by a learned potential and then loosely by DFT, which in a few left the potential's cell as it was.", "In our tests the cohesive energies of 22 transition metals missed by 0.4 eV per atom on average, and a compound carries its elements' errors in proportion.", "The states at the Fermi level are averaged over about 0.1 eV.", "The formation energy is relative to bcc Ba, bcc Mo and trigonal Se.", "Our list of phases has no other structure of this formula, so none was compared."], "values": {"formation_energy_eV_per_atom": -0.979, "energy_above_hull_meV_per_atom": 61, "cohesive_energy_eV_per_atom": 4.77, "band_gap_eV": 0.0, "states_at_fermi_level_per_eV_per_atom": 0.35, "unenhanced_sommerfeld_coefficient_mJ_per_K2_per_mol_of_atoms": 0.84, "density_g_per_cm3": 6.91, "volume_Å3_per_atom": 22.72, "magnetic_order": "none", "dimensions_of_bonding": 3, "is_polar": false, "nearest_neighbours_Å": {"Mo–Mo": 2.63, "Mo–Se": 2.68, "Ba–Se": 3.38}, "neighbours": {"Ba": "9 Se (6 at 3.38 and 3 at 3.50 Å) [BaSe₉ tricapped trigonal prism]", "Mo": "6 Mo (2 at 2.63 and 4 at 2.71 Å) and 4 Se (2 at 2.68 and 2 at 2.74 Å)", "Se": "4 Mo (2 at 2.68 and 2 at 2.74 Å) and 3 Ba (2 at 3.38 and 1 at 3.50 Å)"}, "shortest_distances_of_other_pairs_Å": {"Ba–Mo": 3.82}, "lowest_mixture_of_other_formulas": [{"formula": "BaMo6Se6", "space_group": "P-6", "share_of_atoms": 0.743, "formation_energy_eV_per_atom": -0.848, "structure_is_by_analogy": true}, {"formula": "BaSe", "space_group": "Fm-3m", "share_of_atoms": 0.171, "formation_energy_eV_per_atom": -2.389, "structure_is_from": "the Materials Project"}, {"formula": "Mo", "share_of_atoms": 0.086}], "energy_above_that_mixture_meV_per_atom": 61}, "structure": {"cell": {"a": 9.037, "c": 4.498}, "sites": [["Ba", "2c", "1/3", "2/3", 0.25], ["Mo", "6h", 0.0351, 0.183, 0.25], ["Se", "6h", 0.3724, 0.3009, 0.25]], "relaxed_in": "r²SCAN", "before_relaxation": {"source": "a calculated one from the Materials Project", "space_group": "P6_3/m", "cell": {"a": 9.1, "c": 4.531}, "sites": [["Ba", "2c", "1/3", "2/3", 0.25], ["Mo", "6h", 0.033, 0.1834, 0.25], ["Se", "6h", 0.3693, 0.3021, 0.25]]}}, "notes_on_the_results": {"notes": ["Through its 9 Se, Ba shares faces with 2 Ba and 3 Mo, edges with 6 Ba and 6 Mo, and corners with 15 Mo. Through its 4 Se, Mo shares a face with 1 Ba, edges with 2 Ba and 4 Mo, and corners with 5 Ba and 4 Mo (Mo–Se–Mo 59 to 110°).", "The relaxed crystal is itself among the listed phases, one from the Materials Project, and the Materials Project or the COD lists a sample in its space group.", "No lower state came from starting with parallel spins. The first, coarse run had moments, which died in the relaxation."]}, "run_times": {"relaxation_and_ground_state": ["r²SCAN single point, 4 runs (14 atoms): from 12 s (128 k-points, light settings) to 23 s (128 k-points, spin-polarised, light settings) on 4 vCPUs (AMD EPYC), summing to 76 s.", "r²SCAN single point (14 atoms, 396 k-points): 8 s on 16 vCPUs (AMD EPYC).", "r²SCAN relaxation, 2 runs (14 atoms, 128 k-points, spin-polarised, 4 steps): 16 to 21 s each on 16 vCPUs (AMD EPYC).", "r²SCAN single point with band energies (14 atoms, 225 k-points, bands at 120 k-points): 15 s on 16 vCPUs (AMD EPYC).", "Together these used 21 vCPU-minutes."]}}